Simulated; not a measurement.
{"formula": "Cs2UO4", "space_group": "I4/mmm", "property": "barrier to an ion's migration", "of": {"ion": "Cs", "charge": 1, "mechanism": "interstitial", "path": "the easiest that leads in all three directions"}, "method": {"name": "r²SCAN in a supercell, on paths from nudged elastic bands in the learned potential PET-OMat", "program": "The DFT code, with UPET 0.3.1 and ASE 3.30 for the paths", "known_error": "For insulators' own interstitials we have compared only four barriers with measurements, and plain r²SCAN was 0.2 to 0.4 eV too low for F in three fluorites, and 0.06 for Ag in AgBr; the highest of those barriers is about 1.0 eV."}, "notes": ["The barrier is the least energy, above the lowest form of one isolated interstitial, at which the hops that were found join into one network in three directions. The energy to make the interstitial, its binding to other defects, and zero-point motion are left out.", "The supercell has 63 atoms and repeats every 12.0 Å, with the crystal's lattice held. The interstitial is made by adding Cs⁺, against a uniform background charge, so no polaron goes with it.", "Each energy has its own size correction, for the strain between the defect and its periodic copies, which the potential finds in a cell of 252 atoms.", "The search follows a limited number of forms and hops, and can miss a lower path.", "Fixed settings of the search for hops, unless a run says otherwise: BFGS relaxes the defect's forms to 0.015 eV/Å or for 150 steps, whichever comes first. Each hop is first relaxed halfway along, in up to 5 of the roomiest ways past the atoms in between. Only hops that may bear on a barrier, and a few more, get a band, by one of those ways. Another way gets one only if its middle lies below that band's top, so a lower way can be missed. A band starts with 5 to 9 images between its ends, and has springs of 1 eV/Å² and the improved tangent. FIRE moves it to 0.3 eV/Å or for 25 steps, and then, with its top image climbing and looser limits for the others, to 0.04 eV/Å or for 80 steps. A band that passes a resting place is split there. A top image that hasn't settled is then moved on its own, by BFGS. A hop is given up if its ends relax to other places, if over 0.12 eV/Å is left on its top image, or if an atom jumps over 2.2 Å between images. In a larger cell BFGS relaxes each form and saddle to 0.01 eV/Å or for 110 steps, with a saddle kept from moving along its unstable mode, or along its band if none is found. It counts as lost there if its fastest atom's distance to one of its 4 nearest neighbours changes by over 0.3 Å. Any band still running 120 minutes into the search is stopped, and so is any relaxation at 180 minutes.", "Fixed settings of the denser bands in PET-OMat: up to 12 hops that still have no saddle, and may decide the easiest path or the barrier that was asked for, get such bands from two starts, and keep the lower. Those have 7 to 35 images between their ends, whatever number the run has set, and springs of 5 eV/Å². FIRE moves them whole for up to 250 steps, and only then do their top images climb, by BFGS. They are given up 220 minutes into the search, and in this potential the search's other two limits on time are 180 minutes longer than usual.", "Fixed settings of DFT's correction of a hop: it takes up to 10 quasi-Newton steps, which start from the potential's force constants and move no atom over 0.2 Å. They end once the next is predicted to change the energy by under 0.02 eV, or 0.06 after the last that is allowed, and that change is added. A saddle whose first forces reach 0.15 eV/Å (rms) is also tested by a step off it, if any step is left.", "The values leave out spin–orbit coupling.", "The remaining notes are on the crystal's structure and ground state.", "Where empty 5f levels set the gap, that in r²SCAN can be far narrower than a hybrid functional's, and we haven't tested it against measurement.", "With spin–orbit coupling a gap in r²SCAN is usually too narrow, so it needn't be nearer the real one than the gap without."], "caution": "Some of these results are doubtful; see the notes after them.", "values": {"barrier_in_all_three_directions_eV": 2.67, "hops_calculated_in_DFT": [{"between": "two like interstitial sites", "atoms_move_by_Å": [6.28, 2.52], "saddle_above_the_lowest_form_eV": 2.67}], "neighbours_of_the_ion_that_moves_farthest": {"at_the_limiting_saddle": "4 O at 2.56 to 2.70 Å and 4 U at 3.00 to 3.43 Å", "nearest_other_atom_there": "Cs at 3.17 Å", "nearest_O_there_had_they_not_moved": "1.92 to 2.48 Å", "nearest_O_when_it_is_on_its_lattice_site": "9 at 3.14 to 3.23 Å"}, "size_correction_in_the_barrier_eV": -0.08, "by_the_learned_potential_alone": {"barrier_in_all_three_directions_eV": 2.68, "energies_along_the_limiting_hop_without_size_correction_eV": [0.0, 1.19, 2.76, 0.78, 0.08, 0.08, 0.31, 1.36, 0.0, 1.31, 0.11, 0.11, 0.01], "limiting_hop_bows_by_Å": 1.8}}, "structure": {"cell": {"a": 4.404, "c": 14.974}, "sites": [["Cs", "4e", 0, 0, 0.3445], ["U", "2a", 0, 0, 0], ["O", "4c", 0, 0.5, 0], ["O", "4e", 0, 0, 0.1284]], "relaxed_in": "r²SCAN", "starting_structure": "a calculated one from the Materials Project"}, "ground_state": {"method": "r²SCAN", "program": "dft", "energy_above_hull_meV_per_atom": 0, "magnetic_order": "none"}, "notes_on_the_results": {"notes": ["The potential's own figures, the hops' lengths, the neighbours at the saddle and the size corrections come from structures that the learned potential PET-OMat relaxed and DFT didn't. The potential was trained on PBE, and has no notion of charge.", "As the potential relaxes it, without DFT, the interstitial is at (0.00, 0.50, 0.26), with 5 O at 2.80 to 3.15 Å, 1 more O at 3.70 Å, 4 U at 4.05 to 4.39 Å and 4 Cs at 3.14 to 3.19 Å.", "The path passes a resting place that DFT didn't calculate, and that the potential, on a structure that it alone relaxed, puts within 0.08 eV of the lowest form. If DFT had it lower than that form, the barrier would be higher by the difference. For the interstitial and the saddle, DFT's energy is that of a structure which the potential relaxed and DFT didn't, since DFT's forces on it were already small. The path also needs 1 other kind of hop, with a lower saddle, which this calculation left to the potential. The search tries no hop longer than 6.3 Å, and the 2.67 eV hop is nearly that long, so it may have missed a lower path.", "In the potential, and before any correction for the cell's size, the limiting hop has a resting place on the way, 2.76 eV below the saddle.", "On the potential's interstitial and saddle, r²SCAN found forces of 0.09 eV/Å (rms), for which the change from relaxing, under 0.02 eV, was only estimated.", "Of 6 candidate hops, the potential has a finished band for 5. The search dropped 1 of the 6 beforehand, for lying over about 5 eV halfway or for sliding to another resting place. With no correction for the cell's size, it has the limiting hop's top at 2.76 eV. The lowest hops that this calculation left to the potential are one in which 2 atoms move together, by 2.73 and 2.73 Å, with its top at 0.08 eV; one in which 2 atoms move together, by 2.73 and 2.52 Å, at 1.28 eV; one of 3.14 Å, at 1.29 eV.", "The easiest path, which crosses the crystal in the ab plane, takes 0.12 eV, by a calculation that rests partly on structures which only the potential relaxed.", "To the potential this lattice is squeezed, with a mean pressure of 1.1 GPa, which can shift its own values.", "In the supercell the potential has 0.08 eV for the saddle that limits its own easiest path, and on the same structures, with no atom moved, a second potential, MACE-MPA-0, has 0.11 eV."]}, "run_times": {"this_property": ["The learned potential PET-OMat, relaxations and nudged elastic bands for an interstitial's hops, then single points of the smaller cell in MACE-MPA-0 (64 atoms, at least 5 paths, minima and saddles relaxed again with 253 atoms): 34 min on 16 vCPUs (AMD EPYC).", "The learned potential PET-OMat, finite-difference Hessian to precondition DFT's steps, 2 runs (64 atoms): 30 to 42 s each on 4 vCPUs.", "r²SCAN single point, 2 runs (64 atoms, 1 k-point, charged cell): 23 to 38 s each on 4 vCPUs (AMD EPYC).", "Together these used 9.1 vCPU-hours."]}}